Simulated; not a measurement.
{"formula": "Ti6InC", "space_group": "R-3", "property": "magnetic ground state among collinear orders", "method": {"name": "r²SCAN", "program": "dft", "known_error": "On metals with no moment on V to Ni or in an f shell in our tests, it told rightly whether a magnet has a net moment or is an antiferromagnet in 4 of 7, gave moments to 7 of 18 that have no magnetic order, and made weak magnets' moments several times too large. Its competing phases and elements may have used any of our builds. Put on one zero, their energies agreed within 0.13 meV per atom in nine of ten, but about one magnetic run in fifty ended in another state."}, "notes": ["The moments are spins alone, and a site's is that within a sphere whose radius is about 0.4 of its atom's shortest bond.", "The polarisation is averaged over about 0.1 eV."], "caution": "Some of these results are doubtful; see the notes after them.", "structure": {"cell": {"a": 7.947, "c": 7.174}, "sites": [["Ti", "18f", 0.0725, 0.2454, 0.6609], ["In", "3a", 0, 0, 0], ["C", "3b", 0, 0, 0.5]], "relaxed_in": "r²SCAN", "starting_structure": "a calculated one from the Alexandria database"}, "values": {"magnetic_order": "ferromagnetic", "kind_of_order_is_decided_in_this_method": false, "net_moment_μB_per_formula_unit": 0.81, "magnetisation_T": 0.072, "site_moments_μB": {"Ti": 0.07}, "spin_polarisation_at_fermi_level_percent": 7, "list_of_orders": [{"order": "parallel spins", "energy_meV_per_magnetic_atom": -1.4}, {"order": "no moments", "energy_meV_per_magnetic_atom": 0}]}, "ground_state": {"method": "r²SCAN", "program": "dft", "energy_above_hull_meV_per_atom": 80}, "notes_on_the_results": {"notes": ["By their coarse meshes of k-points, the list's energies can be several meV off.", "The magnetic order is undecided, since the lowest states are too close to rank with confidence. One of them has no moments, and the values are for another. DFT often gives a metal weak moments that the real one lacks, so this one's may not be real.", "No state is clearly lower than this one, of those found from seven collinear starts. The list's distances and energies, per Ti, are from rougher runs with fewer k-points, on the structure relaxed from parallel spins. With the full k-points, and relaxed only where that promised a gain, the best other state lies 1.1 meV per Ti higher. One rougher run, whose opposed spins are slight within the atomic spheres, ended 1.1 meV per Ti below parallel spins, and isn't counted among the other states."]}}